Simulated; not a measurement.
{"formula": "RaEu2F8", "space_group": "C2/m", "property": "band gap", "method": {"name": "HSE06, without phonons or spin–orbit coupling", "program": "dft", "known_error": "We have no test on trivalent europium, whose empty 4f level may set the gap, and in our tests on three chalcogenides of divalent europium, whose gaps start from 4f levels, HSE06 was 1 to 1.5 eV narrower than the measured gap."}, "notes": ["Spin–orbit coupling, which is left out, splits a partly filled f shell, and may change this gap markedly.", "Coordinates of k are in the reciprocal axes of the conventional cell.", "The remaining notes are on the crystal's structure and ground state.", "Nearly all the compounds of Ra from which the hull is built are copies of like elements' compounds, so a missing competing phase is likelier than usual.", "r²SCAN puts Eu's filled 4f levels too high, which narrows the gap of a compound of divalent Eu or closes it, and its volume can be 5% too small. It also binds trivalent Eu too weakly, by about 0.6 eV for each Eu atom beyond its usual error, in our test against measurement.", "r²SCAN can choose the wrong magnetic order, or give one to a crystal that really has none."], "caution": "The crystal's structure or ground state is in some doubt; see the notes after the results.", "structure": {"cell": {"a": 7.136, "b": 10.8, "c": 4.38, "beta": 99.27}, "sites": [["Ra", "2a", 0, 0, 0], ["Eu", "4h", 0, 0.3247, 0.5], ["F", "4g", 0, 0.261, 0], ["F", "4i", 0.3901, 0, 0.2265], ["F", "8j", 0.1864, 0.141, 0.5636]], "relaxed_in": "r²SCAN", "starting_structure": "a guess, made by putting other elements into another crystal's structure, with its cell estimated from like compounds, by learned potentials and a fit to DFT's volumes"}, "values": {"band_gap_eV": 5.23, "gap_type": "indirect, but nearly direct", "valence_top_at": "Γ", "conduction_bottom_at": "zone-boundary point k = (0.5, 0.5, 0)", "least_direct_gap_eV": 5.25, "least_direct_gap_at": "Γ", "band_gap_with_spin_orbit_eV": null}, "ground_state": {"method": "r²SCAN", "program": "dft", "energy_above_hull_meV_per_atom": 0, "band_gap_eV": 1.0, "band_gap_with_spin_orbit_eV": 0.9, "magnetic_order": "antiferromagnetic", "kind_of_order_is_decided_in_this_method": false}, "notes_on_the_results": {"notes": ["HSE06 with spin–orbit coupling isn't set up here for magnets. The change that the coupling makes in r²SCAN would leave a gap of 5.13 eV, but what it does to this partly filled shell there needn't hold in HSE06.", "The remaining notes are on the crystal's structure and ground state.", "Its Eu has a moment of about 6 μB, which marks it as trivalent, or nearly so. The real trivalent ion has no moment in its ground state, since its orbital moment, which is left out here, cancels its spin. r²SCAN also puts its one empty majority-spin 4f level at or just above the Fermi level, which closes any real gap or makes it far too narrow.", "The magnetic order is undecided, since the lowest states are too close to rank with confidence.", "The gap depends on the order: in r²SCAN and on the same k-points, another state, with a net moment of 12.0 μB per formula unit, has a gap that is 0.07 eV narrower."]}, "run_times": {"this_property": ["HSE06 single point with band energies (11 atoms, 45 k-points, bands at 7 k-points, spin-polarised): 66 s on 16 vCPUs (Intel Xeon)."]}}